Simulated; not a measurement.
{"formula": "RbH3Cl4", "space_group": "R-3c", "property": "electric field gradients and quadrupole couplings", "method": {"name": "r²SCAN", "program": "dft", "known_error": "In our tests on 74 crystals, 83 quadrupole couplings of various elements lay typically 10% from the measured ones, and within 25% four times in five, though small ones can be far off."}, "notes": ["The gradients are for atoms at rest. Vzz is the tensor's principal value of largest size. A coupling is the size of eQVzz/h, for the isotope's tabulated quadrupole moment Q (Stone, IAEA, INDC(NDS)-0833, 2021). A site's number counts its element's sites in the structure's order.", "Our tests had no ²H.", "The remaining notes are on the crystal's structure and ground state.", "The gap of a halide in r²SCAN is typically 25 to 35% too narrow, by our tests."], "values": {"sites": {"Rb": {"Vzz_1e21_V_per_m2": -1.87, "asymmetry": 0.0, "isotope": "87Rb", "quadrupole_coupling_size_MHz": 6.05, "highest_NQR_line_MHz": 3.02}, "H": {"Vzz_1e21_V_per_m2": 1.59, "asymmetry": 0.02, "isotope": "2H", "quadrupole_coupling_size_MHz": 0.11, "highest_NQR_line_MHz": 0.083}, "Cl1": {"Vzz_1e21_V_per_m2": -5.57, "asymmetry": 0.0, "Vzz_axis": "along c", "isotope": "35Cl", "quadrupole_coupling_size_MHz": 11.0, "highest_NQR_line_MHz": 5.51}, "Cl2": {"Vzz_1e21_V_per_m2": 24.8, "asymmetry": 0.11, "Vzz_axis": "at right angles to c (towards a neighbouring H)", "isotope": "35Cl", "quadrupole_coupling_size_MHz": 49.0, "highest_NQR_line_MHz": 24.5}}}, "structure": {"cell": {"a": 9.808, "c": 13.341}, "sites": [["Rb", "6b", 0, 0, 0], ["H", "18e", 0.2011, 0, 0.25], ["Cl", "6a", 0, 0, 0.25], ["Cl", "18e", 0.3378, 0, 0.25]], "relaxed_in": "r²SCAN", "starting_structure": "a calculated one, made by putting other elements into a structure from the Materials Project or the Crystallography Open Database and relaxing it with the learned potential PET-OMat"}, "ground_state": {"method": "r²SCAN", "program": "dft", "energy_above_hull_meV_per_atom": 0, "magnetic_order": "none"}, "notes_on_the_results": {"notes": ["By Löwdin's projections, Cl1's p orbital along the axis of Vzz holds 1.96 electrons, and the two across it 1.80 each on average; Cl2's p orbital along the axis of Vzz holds 1.47 electrons, and the two across it 1.98 each on average. These counts move charge from anions to cations, so they compare only between sites with like neighbours, and to about 0.03 electron. In our tests such counts followed large changes of a gradient, but not always those of about 10%."]}, "run_times": {"this_property": ["r²SCAN single point with electric field gradients (16 atoms, 108 k-points): 11 s on 4 vCPUs (Intel Xeon).", "r²SCAN single point (16 atoms, 108 k-points): 14 s on 4 vCPUs (Intel Xeon).", "Together these used 1.7 vCPU-minutes."]}}